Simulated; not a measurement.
{"formula": "Ag2CoTi2S6", "space_group": "C2/m", "property": "altermagnetism and spin splitting", "method": {"name": "r²SCAN", "program": "dft", "known_error": "Its classing of a given order agreed with a second analysis for all 137 antiferromagnets in our tests, so it is as sure as the calculated order and structure."}, "notes": ["The remaining notes are on the crystal's structure and ground state.", "r²SCAN can choose the wrong magnetic order, or give one to a crystal that really has none."], "caution": "The crystal's structure or ground state is in some doubt; see the notes after the results.", "values": {"is_altermagnet": false, "largest_spin_moment_within_a_sphere_μB": 0.38}, "structure": {"cell": {"a": 5.884, "b": 10.367, "c": 7.259, "beta": 96.84}, "sites": [["Ag", "4g", 0, 0.1488, 0], ["Co", "2c", 0, 0, 0.5], ["Ti", "4h", 0, 0.3527, 0.5], ["S", "4i", 0.3417, 0, 0.7015], ["S", "8j", 0.1252, 0.1606, 0.322]], "relaxed_in": "r²SCAN", "starting_structure": "a calculated one from the Alexandria database"}, "ground_state": {"method": "r²SCAN", "program": "dft", "energy_above_hull_meV_per_atom": 70, "magnetic_order": "antiferromagnetic"}, "notes_on_the_results": {"notes": ["In the calculated order, spins are parallel out to 3.05 Å, and opposed in half of the Ti–Ti pairs at 3.63 Å. The real crystal's pattern can be another.", "It isn't an altermagnet, since a translation takes one spin's atoms to the other's, which makes the two spins' bands the same at every k-point. None of the orders that were searched is one.", "The remaining notes are on the crystal's structure and ground state.", "Without a U, the gap in r²SCAN of a compound with moments on an open d shell can be several times too narrow."]}}